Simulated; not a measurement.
{"formula": "Y6Ag5In", "space_group": "Cmmm", "property": "relaxed structure and formation energy", "method": {"name": "r²SCAN", "program": "dft", "known_error": "On alloys and other crystals with few anions or none in our tests, it missed measured formation enthalpies by 0.05 eV per atom and volumes by 1.5% on average. Its competing phases and elements may have used any of our builds. Put on one zero, their energies agreed within 0.13 meV per atom in nine of ten, but about one magnetic run in fifty ended in another state."}, "notes": ["A learned potential took the relaxation's first steps, and DFT finished it. No distortion of lower symmetry was looked for, except any that an order of spins or orbitals brings, so the crystal may be unstable against one.", "The hull is built from a list of measured and predicted phases of these elements, in the same method. Most of those were relaxed by a learned potential and then loosely by DFT, which in a few left the potential's cell as it was.", "In our tests the cohesive energies of 22 transition metals missed by 0.4 eV per atom on average, and a compound carries its elements' errors in proportion.", "The states at the Fermi level are averaged over about 0.1 eV.", "A label such as Y1 counts that element's sites, in the structure's order.", "The formation energy is relative to hcp Y (ferromagnetic in r²SCAN, unlike the real metal; the moments lower that metal by about 40 meV per Y atom), fcc Ag and tetragonal In.", "Our list of phases has no other structure of this formula, so none was compared."], "structure": {"cell": {"a": 5.135, "b": 15.446, "c": 7.37}, "sites": [["Y", "4k", 0, 0, 0.2418], ["Y", "8n", 0, 0.3306, 0.2466], ["Ag", "2b", 0.5, 0, 0], ["Ag", "4i", 0, 0.1666, 0], ["Ag", "4j", 0, 0.1621, 0.5], ["In", "2c", 0.5, 0, 0.5]], "relaxed_in": "r²SCAN", "before_relaxation": {"source": "a calculated one from the Alexandria database", "space_group": "Cmmm", "cell": {"a": 5.167, "b": 15.501, "c": 7.407}, "sites": [["Y", "4k", 0, 0, 0.242], ["Y", "8n", 0, 0.331, 0.2469], ["Ag", "2b", 0.5, 0, 0], ["Ag", "4i", 0, 0.1668, 0], ["Ag", "4j", 0, 0.1619, 0.5], ["In", "2c", 0.5, 0, 0.5]]}}, "values": {"formation_energy_eV_per_atom": -0.376, "energy_above_hull_meV_per_atom": 4, "cohesive_energy_eV_per_atom": 3.83, "band_gap_eV": 0.0, "states_at_fermi_level_per_eV_per_atom": 0.55, "unenhanced_sommerfeld_coefficient_mJ_per_K2_per_mol_of_atoms": 1.29, "density_g_per_cm3": 6.75, "volume_Å3_per_atom": 24.36, "magnetic_order": "none", "dimensions_of_bonding": 3, "is_polar": false, "nearest_neighbours_Å": {"Y–Ag": 3.12, "Y–In": 3.2}, "neighbours": {"Y1": "6 Ag (4 at 3.13 and 2 at 3.14 Å), 2 In at 3.20 Å and 5 Y (1 at 3.56 and 4 at 3.67 Å)", "Y2": "7 Ag at 3.12 to 3.20 Å, 1 In at 3.22 Å and 6 Y at 3.58 to 3.74 Å", "Ag1": "8 Y (4 at 3.13 and 4 at 3.19 Å), 4 Ag at 3.64 Å and 2 In at 3.69 Å", "Ag2": "8 Y (2 at 3.12, 2 at 3.13 and 4 at 3.15 Å) and 6 Ag (4 at 3.64 and 2 at 3.69 Å)", "Ag3": "8 Y (2 at 3.14, 4 at 3.18 and 2 at 3.20 Å), 2 In at 3.59 Å and 4 Ag (2 at 3.69 and 2 at 3.74 Å)", "In": "8 Y (4 at 3.20 and 4 at 3.22 Å) and 6 Ag (4 at 3.59 and 2 at 3.69 Å)"}, "lowest_mixture_of_other_formulas": [{"formula": "YAg", "space_group": "Pm-3m", "share_of_atoms": 0.667, "formation_energy_eV_per_atom": -0.323, "structure_is_from": "the Materials Project"}, {"formula": "Y2AgIn", "space_group": "Fm-3m", "share_of_atoms": 0.333, "formation_energy_eV_per_atom": -0.495, "structure_is_by_analogy": true}], "energy_above_that_mixture_meV_per_atom": 4}, "notes_on_the_results": {"notes": ["The relaxed crystal is itself among the listed phases, one from Alexandria.", "No lower state came from starting with parallel or opposed spins."]}, "run_times": {"relaxation_and_ground_state": ["The learned potential PET-MAD, first guess at the structure, which DFT may not use (12 atoms): 13 s on 4 vCPUs (Intel Xeon).", "r²SCAN single point, 2 runs (12 atoms): 21 s (144 k-points, light settings) and 30 s (48 k-points, spin-polarised) on 4 vCPUs (Intel Xeon).", "r²SCAN single point, 10 runs: from 10 s (12 atoms, 144 k-points, spin-polarised, light settings) to 24 s (24 atoms, 72 k-points, spin-polarised, light settings) on 16 vCPUs (Intel Xeon), summing to 2.5 min.", "r²SCAN relaxation, 2 runs (12 atoms, 4 steps): 11 s (144 k-points) and 20 s (320 k-points) on 16 vCPUs (Intel Xeon).", "r²SCAN single point with band energies (12 atoms, 160 k-points, bands at 152 k-points): 19 s on 16 vCPUs (Intel Xeon).", "Together these used 58 vCPU-minutes."]}}